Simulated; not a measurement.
{"step": "Rh(CH2CHCH2)(CO)2* + O* → Rh(CH2CHCH)(CO)2* + OH*", "face": "Rh(211)", "about": "Part of a network of reactions for the thermal atomic layer deposition of Rh on itself. The slab was cut from the crystal at rev-vdW-DF2's lattice (a = 3.811 Å), and is 8.4 Å thick, with its lowest 50% of atoms held. It has (111) terraces three atoms wide, between (100) steps. In rev-vdW-DF2's tests of this slab with Cl, CO and an adatom, a finer k-mesh than the energies' moved an energy of adsorption by up to 0.02 eV (1.3%), a wider cell (where the site was the same) by 0.006 eV (0.4%), and more held layers by 0.03 eV (1.7%), where the percentages are of those energies' mean size. The clean slab has no moment in rev-vdW-DF2, but r²SCAN+rVV10 has a magnetic state that is 2 meV an atom lower, which isn't used.", "method": "Plane-wave PAW DFT in our DFT code. rev-vdW-DF2 made the structures and vibrations, from starts that learned potentials proposed, and r²SCAN+rVV10, optB88-vdW and RPBE are single points on those structures. optB88-vdW is close kin to rev-vdW-DF2, so their agreement shows little, and RPBE has no dispersion, so it binds large fragments too weakly. A star marks what is adsorbed. Each fragment is alone in its cell on a clean face, where a film that grows is crowded and rough. Energies are electronic, with no zero-point energy unless they say so. The slab is Rh72, with its lowest 36 atoms held, in a cell of 1.07 nm² by 25 Å, with a dipole correction. Its k-mesh is 2×2 shifted for structures and 3×3 for energies, which are extrapolated from a Gaussian smearing of 0.2 eV. Each energy had a search for lower electronic states. rev-vdW-DF2's also tested for a magnet, and the other methods have spin only where it found one. Wavenumbers are with the slab held still, so by the reduced mass the stretch of a bond to one of its atoms is too low, by up to about half where that atom is much the lighter. Reactants and products are each at their lowest found, and apart, from runs that aren't among those timed here. For a metal complex that any cycle doses, a whole silane, H2, O2, O3 and N2O, that is only among the forms in which it lands from the gas. Atoms count as bonded within 1.22 times the sum of their covalent radii plus 0.1 Å, and hollows of different stacking aren't told apart.", "search": "The learned potential PET-MAD began 18 scans and 40 guesses with the bonds half made, and refined the lowest, which it also tried at 24 other places. Another learned potential climbed from 32 copies of the lowest tops. DFT tried 3 of the lowest paths, and a lower one may exist. Moves between sites and conformers are taken to be faster than the step. One calculator jumped between all these structures, which is the likely cause of any warning on its trajectory's energy.", "known_errors": ["Against 15 barriers of small molecules on Ru, Rh, Ir and NiAl, derived from measurements (three are those of functionals that match molecular beams, one of them RPBE), the mean absolute error was 0.41 eV (46% of the mean size) in rev-vdW-DF2, 0.50 (55%) in r²SCAN+rVV10, 0.35 (39%) in optB88-vdW and 0.16 (18%) in RPBE. On average rev-vdW-DF2 put the 7 from the gas 0.56 eV (77%) too low, the 5 splittings on the surface 0.29 eV (31%) too low and the 3 recombinations 0.28 eV (22%) too high. In rev-vdW-DF2, 29 differences between them of over 0.2 eV (0.87 on average) were 58% off, and 86% had the right sign. So rev-vdW-DF2 missed our pass mark (0.2 eV and 25%, with differences under 50% off and 85% right in sign). RPBE met it. Trends between faces are barely tested. No measured case had a halogen, a precursor or a large ligand, or was on Mo or a silicide.", "In all 26 whole reactions that were checked against tabulated enthalpies (of metal halides, carbonyls and RuO₄), all four methods put the way from the gaseous precursor to the film too far uphill, by a mean 1.6 to 1.9 eV a molecule (47% to 57% of the mean size). Their spread doesn't show this error, and how it's shared among the steps is unknown.", "A random 162 steps were searched again on PET-MAD alone, about three times as hard and from another seed. In rev-vdW-DF2 its top was over 0.1 eV lower (about 14% of a typical barrier) in 24, and that much higher in 11. Only 10 of the lower ones were converged saddles that lead to the products, and those were at most 0.5 eV lower.", "As a test of the program alone, VASP made r²SCAN+rVV10 single points on the same structures for 1099 steps of smaller fragments without spin. Its barriers differed from our DFT code's by a mean 0.004 eV (0.6% of their mean size), and by at most 0.03."], "outcome": "The top is a saddle that was converged on DFT's forces, with a negative curvature along its mode. DFT relaxations from its two sides gave the structures before and after it. Those could stop at 0.05 eV/Å, so either may be a shelf and no true minimum.", "top_above_the_reactants_eV": {"rev-vdW-DF2": 1.49, "r²SCAN+rVV10": 1.54, "optB88-vdW": 1.52, "RPBE": 1.57, "range": "0.08 eV, 5% of their mean size (0.05 eV without RPBE)"}, "reaction_energy_eV": {"rev-vdW-DF2": -0.23, "r²SCAN+rVV10": -0.27, "optB88-vdW": -0.23, "RPBE": -0.19, "range": "0.08 eV, 35% of their mean size (0.04 eV without RPBE)", "signs": "agree"}, "rates": {"about": "By transition-state theory, at kT/h over the highest in free energy of the top and the two sides, with no tunnelling, diffusion or count of equivalent paths. Where two fragments meet, a constant is per site, and is to be multiplied by both coverages. The adsorbate's atoms vibrate harmonically on a rigid slab, with imaginary modes and those under 50 cm⁻¹ raised to that, which understates the entropy of what is loosely bound.", "°C": [200, 300, 400], "forward": {"rev-vdW-DF2_zero_point_change_to_the_top_eV": -0.15, "rev-vdW-DF2_prefactor_over_the_top_at_300_°C_per_s": "8.9e+12", "log10_rate_constant_per_s": {"rev-vdW-DF2": [-1.3, 1.2, 3.0], "r²SCAN+rVV10": [-2.0, 0.7, 2.6], "optB88-vdW": [-1.7, 0.9, 2.8], "RPBE": [-2.2, 0.5, 2.4], "range": [0.9, 0.7, 0.6], "range_without_RPBE": [0.7, 0.5, 0.4]}}, "backward": {"rev-vdW-DF2_zero_point_change_to_the_top_eV": -0.16, "rev-vdW-DF2_prefactor_over_the_top_at_300_°C_per_s": "1.5e+13", "log10_rate_constant_per_s": {"rev-vdW-DF2": [-3.4, -0.5, 1.6], "r²SCAN+rVV10": [-4.5, -1.4, 0.8], "optB88-vdW": [-3.8, -0.8, 1.3], "RPBE": [-3.9, -0.9, 1.2], "range": [1.1, 0.9, 0.8], "range_without_RPBE": [1.1, 0.9, 0.8]}}}, "in_rev-vdW-DF2": {"apart": {"Rh(CH2CHCH2)(CO)2*": "Rh to 5 Rh; C to 2 Rh; H to 1 Rh; C to 1 Rh (×3)", "O*": "O to 2 Rh", "Rh(CH2CHCH)(CO)2*": "Rh to 5 Rh; C to 2 Rh; C to 1 Rh (×2)", "OH*": "O to 2 Rh"}, "along_the_path": {"before": {"eV_against_the_top_on_the_structures_mesh": -1.19, "parting_C2–H3_Å": 1.1, "forming_H3–O14_Å": 2.71, "bonded": "Rh to 5 Rh; C to 1 Rh (×3); O to 2 Rh"}, "top": {"eV_against_the_top_on_the_structures_mesh": 0.0, "parting_C2–H3_Å": 1.45, "forming_H3–O14_Å": 1.32, "bonded": "Rh to 5 Rh; C to 2 Rh; H to 1 Rh; C to 1 Rh (×3); O to 2 Rh"}, "after": {"eV_against_the_top_on_the_structures_mesh": -1.51, "parting_C2–H3_Å": 3.13, "forming_H3–O14_Å": 0.98, "bonded": "Rh to 5 Rh; C to 2 Rh; C to 1 Rh (×2); O to 2 Rh"}}, "at_the_top": {"bonds_to_the_slab_Å": {"Rh1–Rh(s)": [2.64, 2.67, 2.68, 2.77, 2.78], "C2–Rh(s)": [2.13, 2.15], "H3–Rh(s)": [1.85], "C5–Rh(s)": [2.39], "C10–Rh(s)": [1.99], "C12–Rh(s)": [1.96], "O14–Rh(s)": [1.97, 2.04]}, "own_bonds_Å": {"C2–C5": 1.43, "Rh1–C7": 2.16, "C5–C7": 1.43, "Rh1–C10": 2.03, "C10–O11": 1.18, "Rh1–C12": 2.05, "C12–O13": 1.18}, "bader_charge_e": -0.96, "bader_charges_e": {"Rh1": 0.28, "C2": -0.34, "C5": -0.06, "C7": -0.1, "C10": 0.83, "O11": -1.09, "C12": 0.81, "O13": -1.08, "O14": -0.82}, "work_function_eV": {"clean": 5.15, "with_it": 5.27}, "d_band_centre_of_the_bonded_atoms_when_clean_eV": -1.71, "largest_move_of_a_slab_atom_Å": 0.23, "wavenumbers_cm-1": "1679i 37 38 69 96 111 129 138 157 189 212 255 301 312 327 337 351 375 381 399 424 450 492 512 706 719 904 935 942 960 1069 1206 1212 1359 1408 1436 1791 1814 2975 2999 3022 3077", "structure_Å": "Rh1 0.00 0.00 0.92; C2 -3.57 -0.26 1.76; H3 -4.44 0.89 1.90; H4 -4.18 -1.08 2.16; C5 -2.27 -0.10 2.35; H6 -2.00 -0.87 3.09; C7 -1.38 1.01 2.24; H8 -0.76 1.22 3.12; H9 -1.76 1.91 1.73; C10 1.35 1.40 1.47; O11 1.75 1.84 2.49; C12 0.74 -1.78 1.59; O13 1.40 -1.98 2.55; O14 -5.19 1.91 1.51; Rh(s) -0.90 0.81 -1.43; Rh(s) 1.21 -0.91 -1.40; Rh(s) 1.58 1.64 -0.49; Rh(s) -2.36 -0.97 0.13; Rh(s) -0.18 -2.64 0.09; Rh(s) -4.34 0.76 0.06; Rh(s) -6.41 2.53 0.09"}}, "run_times": ["a search for a fragment's poses with the learned potential PET-MAD (85 atoms): 1,250 s on 16 vCPUs (AMD EPYC).", "a search for a step's saddles with the learned potential PET-MAD (86 atoms): 1,771 s on 16 vCPUs (AMD EPYC).", "rev-vdW-DF2 search for a saddle and its ends in our DFT code, with the learned potential PET-MAD choosing the steps, 2 runs (86 atoms): 547 to 11,988 s each on 16 vCPUs (AMD EPYC, Intel Xeon).", "rev-vdW-DF2 relaxation of a slab in our DFT code (72 atoms): 34 s on 16 vCPUs (AMD EPYC).", "rev-vdW-DF2 single point on a slab in our DFT code, with a search for lower electronic states, 3 runs (72 to 86 atoms): 25 to 1,099 s each on 16 vCPUs (AMD EPYC, Intel Xeon).", "r²SCAN+rVV10 single point on a slab in our DFT code, with a search for lower electronic states, 2 runs (72 to 86 atoms): 122 to 295 s each on 16 vCPUs (AMD EPYC, Intel Xeon).", "optB88-vdW single point on a slab in our DFT code, with a search for lower electronic states, 2 runs (72 to 86 atoms): 38 to 185 s each on 16 vCPUs (AMD EPYC, Intel Xeon).", "RPBE single point on a slab in our DFT code, with a search for lower electronic states, 2 runs (72 to 86 atoms): 29 to 55 s each on 16 vCPUs (AMD EPYC).", "searches for saddles and their ends with a learned potential, and not DFT (86 atoms): 48 s on one shared H100.", "rev-vdW-DF2 force constants of an adsorbate by finite differences in our DFT code, 3 runs (86 atoms): 359 to 913 s each on 16 vCPUs (AMD EPYC, Intel Xeon)."]}